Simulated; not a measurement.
{"formula": "RbK3Tl4Br8", "space_group": "R-3m", "property": "effective masses", "method": {"name": "r²SCAN+rVV10 without spin–orbit coupling or phonons, as the bare bands' conductivity masses, averaged over each edge's carriers at 300 K", "program": "The DFT code and BoltzTraP2 26.3.1", "known_error": "Without spin–orbit coupling, masses in compounds of Tl, Pb, Bi, Po or At can be far off, and in our tests on two lead chalcogenides were about four times the measured ones or more."}, "notes": ["A carrier's mass is the harmonic mean over directions.", "The distance to the next band is the least at one k-point, among the states within 0.1 eV of the edge.", "Spin–orbit coupling on its heavy atoms can change the masses markedly.", "The calculated cell is nearly 4 copies of a smaller one. That folds the bands, so the next band can be the same one, brought from another wavevector.", "The remaining notes are on the crystal's structure and ground state.", "Without spin–orbit coupling, the gap in r²SCAN+rVV10 of a halide of Tl or Pb is typically about 10% too narrow.", "With spin–orbit coupling a gap in r²SCAN+rVV10 is usually too narrow, so it needn't be nearer the real one than the gap without."], "values": {"electron_mass_mₑ": 0.45, "electron_masses_by_direction_mₑ": {"in the ab plane": 0.38, "along c": 0.69}, "electron_density_of_states_mass_mₑ": 0.45, "effective_density_of_conduction_states_at_300_K_per_cm3": 7.6e+18, "distance_to_the_next_conduction_band_eV": 0.51, "hole_mass_mₑ": 2.4, "hole_masses_by_direction_mₑ": {"in the ab plane": 3.3, "along c": 1.5}, "hole_density_of_states_mass_mₑ": 2.6, "effective_density_of_valence_states_at_300_K_per_cm3": 1e+20, "distance_to_the_next_valence_band_eV": 0.15}, "structure": {"cell": {"a": 9.328, "c": 23.074}, "sites": [["Rb", "3a", 0, 0, 0], ["K", "9e", 0.5, 0, 0], ["Tl", "3b", 0, 0, 0.5], ["Tl", "9d", 0.5, 0, 0.5], ["Br", "6c", 0, 0, 0.2522], ["Br", "18h", 0.1638, 0.8362, 0.5842]], "relaxed_in": "r²SCAN+rVV10", "starting_structure": "a calculated one from the Alexandria database"}, "ground_state": {"method": "r²SCAN+rVV10", "program": "dft", "energy_above_hull_meV_per_atom": 22, "magnetic_order": "none"}, "run_times": {"this_property": ["r²SCAN+rVV10 single point with band energies, 6 runs (16 atoms, 16 k-points): from 5 s (bands at 26 k-points) to 64 s (bands at 320 k-points) on 16 vCPUs, summing to 2.6 min.", "BoltzTraP2, band interpolation and Boltzmann transport (16 atoms, 8 bands, 307 irreducible k-points): 6 s on 4 vCPUs (AMD EPYC).", "Together these used 42 vCPU-minutes."]}}